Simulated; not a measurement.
{"series": "XPS lines: the dangling bond left at site 121 in a stack of SiO₂ on Si(110), and in stacks of the same bonding, by the channel's share of Ge", "what_changes": "the channel's share of Ge. The atom with the hole differs too, as each member says", "about": "These values are gathered from the members' own records, and the series may have further members that aren't given here. A pair of members is compared in the methods that have both. The methods disagree on it if two put it in opposite orders, each by more than any stated margin, and it's otherwise too close to tell if one is within that margin. Signs are counted likewise. A percentage is null where the mean size is within the margin. Agreement between methods doesn't show that they're right.", "quantities": [{"quantity": "the change that the defect makes in an atom's O 1s binding energy, in eV, with the defect in charge −1", "methods_and_checks": [{"for": ["0%: a dangling bond on Si, backed by three Si (a centre of the Pb family) (built at H121), 0.6 Å into the Si from interface 1: O179, 3.3 Å from the defect's centre, with bonds to two Si"], "about": "XPS binding energies by ΔSCF in VASP 6.6.1, with plane waves to 420 eV and PAW potentials, in the screened hybrid HSE06, the meta-GGA r²SCAN and the GGA PBEsol, each self-consistent. A binding energy is the total energy with one core electron taken from one atom, less the ground state's, with the atoms held. The valence electrons relax about the hole. The hole is spherical and has no spin, and the other core electrons are frozen, so there are no multiplets, spin–orbit splittings, satellites or widths. The structures were relaxed beforehand in our DFT code's HSE06. The runs have the one k-point (¼, ¼, ¼). The electron leaves the cell, and the hole's periodic images are removed by this study's own solution of Komsa and Pasquarello's model, with the layers' calculated optical permittivities. That leaves a lone hole at its nearest interface, with the thick layer on each side going on for ever, and with any layer of under 8.5 Å between them as it is. No layer has free carriers. The defect has the lowest form that a search found near its site, from starts that were built by rule or proposed by learned potentials. It's named as it was built, and its bonds show what it became. Only a few of the added and near atoms have a hole. Most near ones were picked for a bond to an added atom or for the largest change of their potential in our DFT code, so they aren't typical. Each charge has the spin that a search for lower electronic states found in our DFT code, and keeps it with the hole. Of the charges that stayed at the defect, those given are up to three that HSE06 has lowest as the Fermi level crosses the gap of Si, with the one at its top, and the neutral one of a bare O vacancy. None under −4 was tried, and those over +4 only for some impurities and added protons. The defect's own images are removed by that model too, with static permittivities, and its cell is lined up with the clean stack at the far atoms. Each binding energy is calculated as a difference from the same line in a gas, and put on an absolute scale by the measured O 1s at 539.9 eV in H₂O (as given in Huang, J. Chem. Theory Comput., 20, 7990, 2024). A shift uses no measured value. The valence edge of Si is its bulk's, at the layer's middle in the clean stack, in each functional's own bands, and a crystal's includes spin–orbit coupling. Its distance from this cell's last filled level is our DFT code's, with r²SCAN's for PBEsol. A measurement from the Fermi level is higher by that level's height over the edge. Against measurements, this study's HSE06 values (r²SCAN's at metals) were off on average by 0.32 eV (28.4%) in 55 shifts of atoms at interfaces or defects (with the right sign in 50 of the 51 of 0.3 eV or more), 0.33 eV (12.1%) in 16 shifts between layers (with the right sign in 16 of the 16 of 0.3 eV or more) and 0.42 eV (42% of a typical shift of 1 eV) in 38 lines counted from another element's or from a metal's Fermi level. Our marks are 25% with nine right signs in ten for each of the first two groups, and 0.5 eV for the third. By those, the first misses. Without GeO₂'s values, whose miss led us to change Ge's PAW file, the first group was 0.29 eV (26.6%) off, and the first misses. 49 more measured values have no calculated one. A measured peak's assignment to a bonding is itself often inferred, and some were measured on another shell, as Ga's and Ge's 3d. Of the shifts in the first two groups, O's 12 were 0.50 eV (32.1%) off. As a test of the frozen core, HSE06's shifts between gas molecules were set against all-electron ΔSCF in PySCF: O 1s was, on average over 15 shifts, 0.02 eV (1%) off. Each value is one atom's, in one small model, and atoms of one bonding differ by a few tenths of an eV in a glass. The core is frozen but for the hole."}, {"for": ["25%: a dangling bond on Si, backed by three Si (a centre of the Pb family) (built at H121), 0.6 Å into the Si₀.₇₅Ge₀.₂₅ from interface 1: O179, 3.3 Å from the defect's centre, with bonds to two Si"], "about": "XPS binding energies by ΔSCF in VASP 6.6.1, with plane waves to 420 eV and PAW potentials, in the screened hybrid HSE06, the meta-GGA r²SCAN and the GGA PBEsol, each self-consistent. A binding energy is the total energy with one core electron taken from one atom, less the ground state's, with the atoms held. The valence electrons relax about the hole. The hole is spherical and has no spin, and the other core electrons are frozen, so there are no multiplets, spin–orbit splittings, satellites or widths. The structures were relaxed beforehand in our DFT code's HSE06. The runs have the one k-point (¼, ¼, ¼). The electron leaves the cell, and the hole's periodic images are removed by this study's own solution of Komsa and Pasquarello's model, with the layers' calculated optical permittivities. That leaves a lone hole at its nearest interface, with the thick layer on each side going on for ever, and with any layer of under 8.5 Å between them as it is. No layer has free carriers. The defect has the lowest form that a search found near its site, from starts that were built by rule or proposed by learned potentials. It's named as it was built, and its bonds show what it became. Only a few of the added and near atoms have a hole. Most near ones were picked for a bond to an added atom or for the largest change of their potential in our DFT code, so they aren't typical. Each charge has the spin that a search for lower electronic states found in our DFT code, and keeps it with the hole. Of the charges that stayed at the defect, those given are up to three that HSE06 has lowest as the Fermi level crosses the gap of Si₀.₇₅Ge₀.₂₅, with the one at its top, and the neutral one of a bare O vacancy. None under −4 was tried, and those over +4 only for some impurities and added protons. The defect's own images are removed by that model too, with static permittivities, and its cell is lined up with the clean stack at the far atoms. Each binding energy is calculated as a difference from the same line in a gas, and put on an absolute scale by the measured O 1s at 539.9 eV in H₂O (as given in Huang, J. Chem. Theory Comput., 20, 7990, 2024). A shift uses no measured value. The valence edge of Si₀.₇₅Ge₀.₂₅ is its bulk's, at the layer's middle in the clean stack, in each functional's own bands, and a crystal's includes spin–orbit coupling. Its distance from this cell's last filled level is our DFT code's, with r²SCAN's for PBEsol. A measurement from the Fermi level is higher by that level's height over the edge. Against measurements, this study's HSE06 values (r²SCAN's at metals) were off on average by 0.32 eV (28.4%) in 55 shifts of atoms at interfaces or defects (with the right sign in 50 of the 51 of 0.3 eV or more), 0.33 eV (12.1%) in 16 shifts between layers (with the right sign in 16 of the 16 of 0.3 eV or more) and 0.42 eV (42% of a typical shift of 1 eV) in 38 lines counted from another element's or from a metal's Fermi level. Our marks are 25% with nine right signs in ten for each of the first two groups, and 0.5 eV for the third. By those, the first misses. Without GeO₂'s values, whose miss led us to change Ge's PAW file, the first group was 0.29 eV (26.6%) off, and the first misses. 49 more measured values have no calculated one. A measured peak's assignment to a bonding is itself often inferred, and some were measured on another shell, as Ga's and Ge's 3d. Of the shifts in the first two groups, O's 12 were 0.50 eV (32.1%) off. As a test of the frozen core, HSE06's shifts between gas molecules were set against all-electron ΔSCF in PySCF: O 1s was, on average over 15 shifts, 0.02 eV (1%) off. Each value is one atom's, in one small model, and atoms of one bonding differ by a few tenths of an eV in a glass. The core is frozen but for the hole."}], "members": [{"member": "0%: a dangling bond on Si, backed by three Si (a centre of the Pb family) (built at H121), 0.6 Å into the Si from interface 1: O179, 3.3 Å from the defect's centre, with bonds to two Si", "HSE06": -0.59, "r²SCAN": -0.56, "PBEsol": -0.49}, {"member": "25%: a dangling bond on Si, backed by three Si (a centre of the Pb family) (built at H121), 0.6 Å into the Si₀.₇₅Ge₀.₂₅ from interface 1: O179, 3.3 Å from the defect's centre, with bonds to two Si", "HSE06": -0.56, "r²SCAN": -0.53, "PBEsol": -0.46}], "agreement": {"margin": 0.1, "all methods": {"on_each_member's_sign": {"agree": 2, "disagree": 0}, "on_each_pair's_order": {"agree": 0, "disagree": 0, "too_close_to_tell": 1}}, "r²SCAN against HSE06": {"on_each_member's_sign": {"agree": 2, "disagree": 0}, "on_each_pair's_order": {"agree": 0, "disagree": 0, "too_close_to_tell": 1}, "mean_difference": 0.03, "mean_absolute_difference_as_percent_of_the_mean_size": 5.2, "mean_absolute_difference_in_changes_between_members_as_percent_of_their_mean_size": null}, "PBEsol against HSE06": {"on_each_member's_sign": {"agree": 2, "disagree": 0}, "on_each_pair's_order": {"agree": 0, "disagree": 0, "too_close_to_tell": 1}, "mean_difference": 0.1, "mean_absolute_difference_as_percent_of_the_mean_size": 17.4, "mean_absolute_difference_in_changes_between_members_as_percent_of_their_mean_size": null}}}, {"quantity": "the change that the defect makes in an atom's Si 2p binding energy, in eV, with the defect in charge −1", "methods_and_checks": [{"for": ["0%: a dangling bond on Si, backed by three Si (a centre of the Pb family) (built at H121), 0.6 Å into the Si from interface 1: Si110, 0.0 Å from the defect's centre, with bonds to three Si"], "about": "XPS binding energies by ΔSCF in VASP 6.6.1, with plane waves to 420 eV and PAW potentials, in the screened hybrid HSE06, the meta-GGA r²SCAN and the GGA PBEsol, each self-consistent. A binding energy is the total energy with one core electron taken from one atom, less the ground state's, with the atoms held. The valence electrons relax about the hole. The hole is spherical and has no spin, and the other core electrons are frozen, so there are no multiplets, spin–orbit splittings, satellites or widths. The structures were relaxed beforehand in our DFT code's HSE06. The runs have the one k-point (¼, ¼, ¼). The electron leaves the cell, and the hole's periodic images are removed by this study's own solution of Komsa and Pasquarello's model, with the layers' calculated optical permittivities. That leaves a lone hole at its nearest interface, with the thick layer on each side going on for ever, and with any layer of under 8.5 Å between them as it is. No layer has free carriers. The defect has the lowest form that a search found near its site, from starts that were built by rule or proposed by learned potentials. It's named as it was built, and its bonds show what it became. Only a few of the added and near atoms have a hole. Most near ones were picked for a bond to an added atom or for the largest change of their potential in our DFT code, so they aren't typical. Each charge has the spin that a search for lower electronic states found in our DFT code, and keeps it with the hole. Of the charges that stayed at the defect, those given are up to three that HSE06 has lowest as the Fermi level crosses the gap of Si, with the one at its top, and the neutral one of a bare O vacancy. None under −4 was tried, and those over +4 only for some impurities and added protons. The defect's own images are removed by that model too, with static permittivities, and its cell is lined up with the clean stack at the far atoms. Each binding energy is calculated as a difference from the same line in a gas, and put on an absolute scale by the measured Si 2p at 107.3 eV in SiH₄ (as given in Ozaki, arXiv:1607.05544, 2016). A shift uses no measured value. The valence edge of Si is its bulk's, at the layer's middle in the clean stack, in each functional's own bands, and a crystal's includes spin–orbit coupling. Its distance from this cell's last filled level is our DFT code's, with r²SCAN's for PBEsol. A measurement from the Fermi level is higher by that level's height over the edge. Against measurements, this study's HSE06 values (r²SCAN's at metals) were off on average by 0.32 eV (28.4%) in 55 shifts of atoms at interfaces or defects (with the right sign in 50 of the 51 of 0.3 eV or more), 0.33 eV (12.1%) in 16 shifts between layers (with the right sign in 16 of the 16 of 0.3 eV or more) and 0.42 eV (42% of a typical shift of 1 eV) in 38 lines counted from another element's or from a metal's Fermi level. Our marks are 25% with nine right signs in ten for each of the first two groups, and 0.5 eV for the third. By those, the first misses. Without GeO₂'s values, whose miss led us to change Ge's PAW file, the first group was 0.29 eV (26.6%) off, and the first misses. 49 more measured values have no calculated one. A measured peak's assignment to a bonding is itself often inferred, and some were measured on another shell, as Ga's and Ge's 3d. Of the shifts in the first two groups, Si's 36 were 0.20 eV (10.8%) off. As a test of the frozen core, HSE06's shifts between gas molecules were set against all-electron ΔSCF in PySCF: Si 2p was, on average over 5 shifts, 0.26 eV (12%) too large. Each value is one atom's, in one small model, and atoms of one bonding differ by a few tenths of an eV in a glass. The core is frozen but for the hole."}, {"for": ["25%: a dangling bond on Si, backed by three Si (a centre of the Pb family) (built at H121), 0.6 Å into the Si₀.₇₅Ge₀.₂₅ from interface 1: Si110, 0.0 Å from the defect's centre, with bonds to three Si"], "about": "XPS binding energies by ΔSCF in VASP 6.6.1, with plane waves to 420 eV and PAW potentials, in the screened hybrid HSE06, the meta-GGA r²SCAN and the GGA PBEsol, each self-consistent. A binding energy is the total energy with one core electron taken from one atom, less the ground state's, with the atoms held. The valence electrons relax about the hole. The hole is spherical and has no spin, and the other core electrons are frozen, so there are no multiplets, spin–orbit splittings, satellites or widths. The structures were relaxed beforehand in our DFT code's HSE06. The runs have the one k-point (¼, ¼, ¼). The electron leaves the cell, and the hole's periodic images are removed by this study's own solution of Komsa and Pasquarello's model, with the layers' calculated optical permittivities. That leaves a lone hole at its nearest interface, with the thick layer on each side going on for ever, and with any layer of under 8.5 Å between them as it is. No layer has free carriers. The defect has the lowest form that a search found near its site, from starts that were built by rule or proposed by learned potentials. It's named as it was built, and its bonds show what it became. Only a few of the added and near atoms have a hole. Most near ones were picked for a bond to an added atom or for the largest change of their potential in our DFT code, so they aren't typical. Each charge has the spin that a search for lower electronic states found in our DFT code, and keeps it with the hole. Of the charges that stayed at the defect, those given are up to three that HSE06 has lowest as the Fermi level crosses the gap of Si₀.₇₅Ge₀.₂₅, with the one at its top, and the neutral one of a bare O vacancy. None under −4 was tried, and those over +4 only for some impurities and added protons. The defect's own images are removed by that model too, with static permittivities, and its cell is lined up with the clean stack at the far atoms. Each binding energy is calculated as a difference from the same line in a gas, and put on an absolute scale by the measured Si 2p at 107.3 eV in SiH₄ (as given in Ozaki, arXiv:1607.05544, 2016). A shift uses no measured value. The valence edge of Si₀.₇₅Ge₀.₂₅ is its bulk's, at the layer's middle in the clean stack, in each functional's own bands, and a crystal's includes spin–orbit coupling. Its distance from this cell's last filled level is our DFT code's, with r²SCAN's for PBEsol. A measurement from the Fermi level is higher by that level's height over the edge. Against measurements, this study's HSE06 values (r²SCAN's at metals) were off on average by 0.32 eV (28.4%) in 55 shifts of atoms at interfaces or defects (with the right sign in 50 of the 51 of 0.3 eV or more), 0.33 eV (12.1%) in 16 shifts between layers (with the right sign in 16 of the 16 of 0.3 eV or more) and 0.42 eV (42% of a typical shift of 1 eV) in 38 lines counted from another element's or from a metal's Fermi level. Our marks are 25% with nine right signs in ten for each of the first two groups, and 0.5 eV for the third. By those, the first misses. Without GeO₂'s values, whose miss led us to change Ge's PAW file, the first group was 0.29 eV (26.6%) off, and the first misses. 49 more measured values have no calculated one. A measured peak's assignment to a bonding is itself often inferred, and some were measured on another shell, as Ga's and Ge's 3d. Of the shifts in the first two groups, Si's 36 were 0.20 eV (10.8%) off. As a test of the frozen core, HSE06's shifts between gas molecules were set against all-electron ΔSCF in PySCF: Si 2p was, on average over 5 shifts, 0.26 eV (12%) too large. Each value is one atom's, in one small model, and atoms of one bonding differ by a few tenths of an eV in a glass. The core is frozen but for the hole."}], "members": [{"member": "0%: a dangling bond on Si, backed by three Si (a centre of the Pb family) (built at H121), 0.6 Å into the Si from interface 1: Si110, 0.0 Å from the defect's centre, with bonds to three Si", "HSE06": -1.57, "r²SCAN": -1.55, "PBEsol": -1.32}, {"member": "25%: a dangling bond on Si, backed by three Si (a centre of the Pb family) (built at H121), 0.6 Å into the Si₀.₇₅Ge₀.₂₅ from interface 1: Si110, 0.0 Å from the defect's centre, with bonds to three Si", "HSE06": -1.55, "r²SCAN": -1.52, "PBEsol": -1.3}], "agreement": {"margin": 0.1, "all methods": {"on_each_member's_sign": {"agree": 2, "disagree": 0}, "on_each_pair's_order": {"agree": 0, "disagree": 0, "too_close_to_tell": 1}}, "r²SCAN against HSE06": {"on_each_member's_sign": {"agree": 2, "disagree": 0}, "on_each_pair's_order": {"agree": 0, "disagree": 0, "too_close_to_tell": 1}, "mean_difference": 0.025, "mean_absolute_difference_as_percent_of_the_mean_size": 1.6, "mean_absolute_difference_in_changes_between_members_as_percent_of_their_mean_size": null}, "PBEsol against HSE06": {"on_each_member's_sign": {"agree": 2, "disagree": 0}, "on_each_pair's_order": {"agree": 0, "disagree": 0, "too_close_to_tell": 1}, "mean_difference": 0.25, "mean_absolute_difference_as_percent_of_the_mean_size": 16.0, "mean_absolute_difference_in_changes_between_members_as_percent_of_their_mean_size": null}}}, {"quantity": "the change that the defect makes in an atom's O 1s binding energy, in eV, with the defect in charge 0", "methods_and_checks": [{"for": ["0%: a dangling bond on Si, backed by three Si (a centre of the Pb family) (built at H121), 1.0 Å into the Si from interface 1: O179, 3.3 Å from the defect's centre, with bonds to two Si"], "about": "XPS binding energies by ΔSCF in VASP 6.6.1, with plane waves to 420 eV and PAW potentials, in the screened hybrid HSE06, the meta-GGA r²SCAN and the GGA PBEsol, each self-consistent. A binding energy is the total energy with one core electron taken from one atom, less the ground state's, with the atoms held. The valence electrons relax about the hole. The hole is spherical and has no spin, and the other core electrons are frozen, so there are no multiplets, spin–orbit splittings, satellites or widths. The structures were relaxed beforehand in our DFT code's HSE06. The runs have the one k-point (¼, ¼, ¼). The electron leaves the cell, and the hole's periodic images are removed by this study's own solution of Komsa and Pasquarello's model, with the layers' calculated optical permittivities. That leaves a lone hole at its nearest interface, with the thick layer on each side going on for ever, and with any layer of under 8.5 Å between them as it is. No layer has free carriers. The defect has the lowest form that a search found near its site, from starts that were built by rule or proposed by learned potentials. It's named as it was built, and its bonds show what it became. Only a few of the added and near atoms have a hole. Most near ones were picked for a bond to an added atom or for the largest change of their potential in our DFT code, so they aren't typical. Each charge has the spin that a search for lower electronic states found in our DFT code, and keeps it with the hole. Of the charges that stayed at the defect, those given are up to three that HSE06 has lowest as the Fermi level crosses the gap of Si, with the one at its top, and the neutral one of a bare O vacancy. None under −4 was tried, and those over +4 only for some impurities and added protons. The defect's own images are removed by that model too, with static permittivities, and its cell is lined up with the clean stack at the far atoms. Each binding energy is calculated as a difference from the same line in a gas, and put on an absolute scale by the measured O 1s at 539.9 eV in H₂O (as given in Huang, J. Chem. Theory Comput., 20, 7990, 2024). A shift uses no measured value. The valence edge of Si is its bulk's, at the layer's middle in the clean stack, in each functional's own bands, and a crystal's includes spin–orbit coupling. Its distance from this cell's last filled level is our DFT code's, with r²SCAN's for PBEsol. A measurement from the Fermi level is higher by that level's height over the edge. Against measurements, this study's HSE06 values (r²SCAN's at metals) were off on average by 0.32 eV (28.4%) in 55 shifts of atoms at interfaces or defects (with the right sign in 50 of the 51 of 0.3 eV or more), 0.33 eV (12.1%) in 16 shifts between layers (with the right sign in 16 of the 16 of 0.3 eV or more) and 0.42 eV (42% of a typical shift of 1 eV) in 38 lines counted from another element's or from a metal's Fermi level. Our marks are 25% with nine right signs in ten for each of the first two groups, and 0.5 eV for the third. By those, the first misses. Without GeO₂'s values, whose miss led us to change Ge's PAW file, the first group was 0.29 eV (26.6%) off, and the first misses. 49 more measured values have no calculated one. A measured peak's assignment to a bonding is itself often inferred, and some were measured on another shell, as Ga's and Ge's 3d. Of the shifts in the first two groups, O's 12 were 0.50 eV (32.1%) off. As a test of the frozen core, HSE06's shifts between gas molecules were set against all-electron ΔSCF in PySCF: O 1s was, on average over 15 shifts, 0.02 eV (1%) off. Each value is one atom's, in one small model, and atoms of one bonding differ by a few tenths of an eV in a glass. The core is frozen but for the hole."}, {"for": ["25%: a dangling bond on Si, backed by three Si (a centre of the Pb family) (built at H121), 1.0 Å into the Si₀.₇₅Ge₀.₂₅ from interface 1: O179, 3.3 Å from the defect's centre, with bonds to two Si"], "about": "XPS binding energies by ΔSCF in VASP 6.6.1, with plane waves to 420 eV and PAW potentials, in the screened hybrid HSE06, the meta-GGA r²SCAN and the GGA PBEsol, each self-consistent. A binding energy is the total energy with one core electron taken from one atom, less the ground state's, with the atoms held. The valence electrons relax about the hole. The hole is spherical and has no spin, and the other core electrons are frozen, so there are no multiplets, spin–orbit splittings, satellites or widths. The structures were relaxed beforehand in our DFT code's HSE06. The runs have the one k-point (¼, ¼, ¼). The electron leaves the cell, and the hole's periodic images are removed by this study's own solution of Komsa and Pasquarello's model, with the layers' calculated optical permittivities. That leaves a lone hole at its nearest interface, with the thick layer on each side going on for ever, and with any layer of under 8.5 Å between them as it is. No layer has free carriers. The defect has the lowest form that a search found near its site, from starts that were built by rule or proposed by learned potentials. It's named as it was built, and its bonds show what it became. Only a few of the added and near atoms have a hole. Most near ones were picked for a bond to an added atom or for the largest change of their potential in our DFT code, so they aren't typical. Each charge has the spin that a search for lower electronic states found in our DFT code, and keeps it with the hole. Of the charges that stayed at the defect, those given are up to three that HSE06 has lowest as the Fermi level crosses the gap of Si₀.₇₅Ge₀.₂₅, with the one at its top, and the neutral one of a bare O vacancy. None under −4 was tried, and those over +4 only for some impurities and added protons. The defect's own images are removed by that model too, with static permittivities, and its cell is lined up with the clean stack at the far atoms. Each binding energy is calculated as a difference from the same line in a gas, and put on an absolute scale by the measured O 1s at 539.9 eV in H₂O (as given in Huang, J. Chem. Theory Comput., 20, 7990, 2024). A shift uses no measured value. The valence edge of Si₀.₇₅Ge₀.₂₅ is its bulk's, at the layer's middle in the clean stack, in each functional's own bands, and a crystal's includes spin–orbit coupling. Its distance from this cell's last filled level is our DFT code's, with r²SCAN's for PBEsol. A measurement from the Fermi level is higher by that level's height over the edge. Against measurements, this study's HSE06 values (r²SCAN's at metals) were off on average by 0.32 eV (28.4%) in 55 shifts of atoms at interfaces or defects (with the right sign in 50 of the 51 of 0.3 eV or more), 0.33 eV (12.1%) in 16 shifts between layers (with the right sign in 16 of the 16 of 0.3 eV or more) and 0.42 eV (42% of a typical shift of 1 eV) in 38 lines counted from another element's or from a metal's Fermi level. Our marks are 25% with nine right signs in ten for each of the first two groups, and 0.5 eV for the third. By those, the first misses. Without GeO₂'s values, whose miss led us to change Ge's PAW file, the first group was 0.29 eV (26.6%) off, and the first misses. 49 more measured values have no calculated one. A measured peak's assignment to a bonding is itself often inferred, and some were measured on another shell, as Ga's and Ge's 3d. Of the shifts in the first two groups, O's 12 were 0.50 eV (32.1%) off. As a test of the frozen core, HSE06's shifts between gas molecules were set against all-electron ΔSCF in PySCF: O 1s was, on average over 15 shifts, 0.02 eV (1%) off. Each value is one atom's, in one small model, and atoms of one bonding differ by a few tenths of an eV in a glass. The core is frozen but for the hole."}], "members": [{"member": "0%: a dangling bond on Si, backed by three Si (a centre of the Pb family) (built at H121), 1.0 Å into the Si from interface 1: O179, 3.3 Å from the defect's centre, with bonds to two Si", "HSE06": 0.0, "r²SCAN": -0.01, "PBEsol": -0.02}, {"member": "25%: a dangling bond on Si, backed by three Si (a centre of the Pb family) (built at H121), 1.0 Å into the Si₀.₇₅Ge₀.₂₅ from interface 1: O179, 3.3 Å from the defect's centre, with bonds to two Si", "HSE06": 0.0, "r²SCAN": -0.01, "PBEsol": -0.03}], "agreement": {"margin": 0.1, "all methods": {"on_each_member's_sign": {"agree": 0, "disagree": 0, "too_close_to_tell": 2}, "on_each_pair's_order": {"agree": 0, "disagree": 0, "too_close_to_tell": 1}}, "r²SCAN against HSE06": {"on_each_member's_sign": {"agree": 0, "disagree": 0, "too_close_to_tell": 2}, "on_each_pair's_order": {"agree": 0, "disagree": 0, "too_close_to_tell": 1}, "mean_difference": -0.01, "mean_absolute_difference_as_percent_of_the_mean_size": null, "mean_absolute_difference_in_changes_between_members_as_percent_of_their_mean_size": null}, "PBEsol against HSE06": {"on_each_member's_sign": {"agree": 0, "disagree": 0, "too_close_to_tell": 2}, "on_each_pair's_order": {"agree": 0, "disagree": 0, "too_close_to_tell": 1}, "mean_difference": -0.025, "mean_absolute_difference_as_percent_of_the_mean_size": null, "mean_absolute_difference_in_changes_between_members_as_percent_of_their_mean_size": null}}}]}